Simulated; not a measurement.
{"formula": "Cd2SnO4", "space_group": "Pbam", "property": "relaxed structure and ground state", "method": {"name": "LDA", "program": "dft", "in_general": "The crystal is relaxed with density functional theory in a plane-wave PAW code, using LDA, the local density approximation, with spin. DFT starts from a learned potential's guess (PET-MAD or PET-OMat) where that lies near the starting structure, and from the starting structure too where the guess goes far. A few collinear magnetic orders are tried wherever a moment survives, and the relaxation keeps the starting symmetry unless such an order lowers it. All this is at 0 K, for perfectly ordered crystals, without zero-point energy, spin–orbit coupling, a Hubbard U or long-range dispersion forces.", "caveats": ["Its PAW files were made for PBE, and in tests two programs' LDA formation energies typically differed by 0.01 eV per atom, and by 0.02 in oxides."]}, "values": {"volume_Å3_per_atom": 12.23, "density_g_per_cm3": 7.91, "formation_energy_eV_per_atom": -1.597, "band_gap_eV": 0.59, "least_direct_gap_eV": 0.61, "magnetic_order": "none"}, "structure": {"cell": {"a": 5.506, "b": 9.818, "c": 3.167}, "sites": [["Cd", "4g", 0.0602, 0.3237, 0], ["Sn", "2b", 0, 0, 0.5], ["O", "4g", 0.2382, 0.0387, 0], ["O", "4h", 0.1348, 0.8061, 0.5]], "relaxed_in": "LDA", "starting_structure": "a measured one from the Crystallography Open Database", "before_relaxation": {"space_group": "Pbam", "cell": {"a": 5.546, "b": 9.888, "c": 3.193}, "sites": [["Cd", "4g", 0.058, 0.32, 0], ["Sn", "2b", 0, 0, 0.5], ["O", "4g", 0.21, 0.05, 0], ["O", "4h", 0.13, 0.81, 0.5]]}}, "measured": ["Measured at an unlisted temperature: a = 5.546 Å, b = 9.888 Å and c = 3.193 Å (Trömel, Zeitschrift für anorganische und allgemeine Chemie 371, 237, 1969; COD 1522049). The relaxed volume is 2.2% smaller. In the measured cell, the relaxed fractional coordinates put every atom within 0.20 Å of its measured place. One Sn atom's 6 nearest O in the measured crystal lie at a mean of 2.03 Å, and in the relaxed one the same atoms lie at a mean of 2.08 Å. Either the calculation or the measurement may be at fault, since published coordinates are often much less sure than the cell."], "notes_on_the_results": {"notes": ["Relaxed Cd₂SnO₄: space group Pbam, 14 atoms in the primitive cell, 12.23 Å³ per atom, 7.91 g/cm³", "Neighbours: Cd has 7 O (6 at 2.23 to 2.39 and 1 at 2.96 Å) and 4 Cd (2 at 3.11 and 2 at 3.17 Å). Sn has 6 O (2 at 2.04 and 4 at 2.09 Å) [SnO₆ octahedron, angles 82 to 98°]. O1 has 2 Sn at 2.09 Å and 3 Cd (1 at 2.23, 1 at 2.39 and 1 at 2.96 Å). O2 has 1 Sn at 2.04 Å and 4 Cd (2 at 2.30 and 2 at 2.31 Å). The shortest Sn–Sn distance is 3.17 Å and Cd–Sn 3.37 Å.", "DFT ends in this structure both from the starting structure and from a learned potential's guess.", "Formation energy: −1.597 eV per atom, from hcp Cd (space group P6_3/mmc), white Sn (space group I4_1/amd; LDA puts this form 18 meV per atom lower than grey Sn) and O₂ molecules.", "Magnetism: no moments survive from a start with parallel spins.", "Band gap (LDA): 0.59 eV, indirect, from the zone-boundary point k = (0, 0, 0.5) to Γ. The least direct gap is 0.61 eV, at Γ. Here k is in the reciprocal axes of the conventional cell."]}, "run_times": {"this_calculation": ["LDA single point, 5 runs (14 atoms): from 13 s (216 k-points) to 28 s (60 k-points, spin-polarised) on 4 vCPUs, summing to 1.9 min.", "LDA relaxation, 2 runs (14 atoms): 33 s (60 k-points, 6 steps) and 43 s (112 k-points, 5 steps) on 4 vCPUs (Intel Xeon).", "LDA single point with band energies (14 atoms, 120 k-points, bands at 151 k-points): 15 s on 16 vCPUs (AMD EPYC).", "LDA single point with band energies (14 atoms, 120 k-points, bands at 8 k-points): 13 s on 4 vCPUs (Intel Xeon).", "Together these used 17 vCPU-minutes."]}}